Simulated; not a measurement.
{"formula": "Ge4SeS3", "space_group": "Pm", "property": "surface energy and band edges", "of": {"face": "(1 0 3)", "terminations": ["Ge, with half a plane of S at 0.20 Å, GeSe (out of GeSeS) at 2.53 Å and Ge at 2.86 Å beneath it as cut", "S (out of GeSeS), with Ge at 0.76 Å, Ge at 1.53 Å, half a plane of S at 2.29 Å and GeSeS at 2.88 Å beneath it as cut"]}, "method": {"name": "r²SCAN+rVV10 on a slab, with HSE06 for the band edges that are marked so", "program": "dft", "known_error": "In our tests on ten faces, ionisation energies were on average 0.4 eV off in HSE06 and 0.8 in r²SCAN, and up to 1.1 and 1.7 too low (MgO), and seven faces' affinities 0.3 and 0.4 eV off on average, and up to 0.9 and 1.2; the surface energy is untested."}, "notes": ["Layers, chains or molecules can stay where the learned potential left them, with forces under the limit, so the outer atoms' moves are unsure.", "The cut isn't flat, but goes round some atoms.", "The cut breaks no bond between nearest neighbours.", "The slab's two sides differ, so its energy and stress are their means, and any pair of numbers is in the order of the terminations.", "The slab is bare and stoichiometric. A learned potential (PET-OMat) chose its cut and starting positions, from which r²SCAN+rVV10 relaxed it, with its middle held. A reconstruction may have been missed."], "caution": "The crystal's structure or ground state is in some doubt; see the notes after the results.", "values": {"mean_surface_energy_J_per_m2": 0.27, "ionisation_energy_eV": [4.77, 4.94], "electron_affinity_eV": [3.97, 4.13], "ionisation_energy_hse06_eV": [4.85, 5.03], "electron_affinity_hse06_eV": [3.77, 3.95], "mean_tensile_surface_stress_averaged_over_directions_N_per_m": 0.3, "outer_atoms_move_out_from_slab_middle_A": [{"Ge": 0.09}, {"S": -0.01}]}, "structure": {"cell": {"a": 4.626, "b": 3.655, "c": 10.96, "beta": 90.07}, "sites": [["Ge", "1a", 0, 0, 0], ["Ge", "1a", 0.4955, 0, 0.3824], ["Ge", "1b", -0.0785, 0.5, 0.4843], ["Ge", "1b", 0.4126, 0.5, 0.8984], ["Se", "1a", 0.7201, 0, 0.8028], ["S", "1a", 0.2169, 0, 0.5641], ["S", "1b", 0.1998, 0.5, 0.3031], ["S", "1b", 0.6994, 0.5, 0.0768]], "relaxed_in": "r²SCAN+rVV10", "starting_structure": "a calculated one from the Open Quantum Materials Database", "slab": {"atoms": 48, "thickness_A": 17.2, "surface_cell": {"a": 3.65, "b": 17.69, "gamma": 90.0}}}, "ground_state": {"method": "r²SCAN+rVV10", "program": "dft", "energy_above_hull_meV_per_atom": 74, "magnetic_order": "none"}, "notes_on_the_results": {"notes": ["Another cut of this face gives 0.26 J/m², as the mean of its two sides.", "The remaining notes are on the crystal's structure and ground state.", "The crystal's relaxation moved far from the starting structure.", "At its size, the gap in r²SCAN+rVV10 is typically 20 to 40% too narrow, by our tests, and can be under half the real one."]}, "run_times": {"this_property": ["The learned potential PET-OMat, first guess at the structure, which DFT may not use (8 atoms): 12 s on 4 vCPUs (AMD EPYC).", "The learned potential PET-OMat, screening and relaxations of candidate slabs, 5 runs (at most 128 atoms): from 57 s (1 face) to 2.9 min (13 faces) on 16 vCPUs, summing to 8.4 min.", "r²SCAN+rVV10 single point, 15 runs (cell with vacuum): from 11 s (16 atoms, 56 k-points) to 57 s (48 atoms, 16 k-points) on 16 vCPUs, summing to 8.6 min.", "r²SCAN+rVV10 single point, 10 runs: from 8 s (8 atoms, 20 k-points, cell with vacuum) to 43 s (32 atoms, 5 k-points, cell with vacuum) on 4 vCPUs (AMD EPYC), summing to 3.6 min.", "r²SCAN+rVV10 relaxation in a fixed cell, 8 runs (cell with vacuum): from 7 s (8 atoms, 35 k-points, 4 steps) to 1.7 min (48 atoms, 14 k-points, 6 steps) on 16 vCPUs (AMD EPYC), summing to 5.8 min.", "r²SCAN+rVV10 single point with band energies, 4 runs (cell with vacuum): from 18 s (16 atoms, 56 k-points, bands at 33 k-points) to 1.7 min (48 atoms, 16 k-points, bands at 21 k-points) on 16 vCPUs (AMD EPYC), summing to 4.0 min.", "r²SCAN+rVV10 single point with band energies, 2 runs (8 atoms, bands at 1 k-point): 15 s (96 k-points) and 16 s (120 k-points) on 4 vCPUs (AMD EPYC).", "HSE06 single point with band energies (8 atoms, 96 k-points, bands at 7 k-points): 34 s on 16 vCPUs (AMD EPYC).", "HSE06 single point, 4 runs (cell with vacuum): from 15 s (8 atoms, 20 k-points) to 75 s (32 atoms, 5 k-points) on 16 vCPUs (AMD EPYC), summing to 3.0 min.", "Together these used 8.4 vCPU-hours.", "These runs were for 8 cuts of its faces together."]}}